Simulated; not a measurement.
{"material": "amorphous Si₀.₉La₀.₁O₁.₆₇N₀.₁₉ on GaN", "family": "amorphous insulators on GaN and silicon carbide", "design": {"channel": "GaN", "host": "Si", "guest": "La", "share": 0.1, "nitrogen": 0.1}, "what": "one periodic stack of amorphous Si₀.₉La₀.₁O₁.₆₇N₀.₁₉ and GaN(0001), with two interfaces", "formula": "Ga120La4H18N128O79Si38", "method": "Quenched from the melt with the learned potential PET-MAD, and partly relaxed in r²SCAN with the channel's inner planes held. The barriers use this stack's line-up, HSE06 edges for the channel, and dielectric-dependent PBE0 edges for the vibrating glass. The channel is two mirrored halves, whose backs are capped with hydrogen and face each other across a gap.", "check_against_measurements": {"summary": "Barriers for holes were compared with 18 photoemission values from three groups, mostly of simple oxides on GaN. A change of insulator within one group's values was 0.63 eV off, against 1.03 eV for predicting no change, but among the metal oxides alone it was hardly better than predicting no change. Barriers for electrons failed the same check (1.6 eV off, no better than no change), and oxynitrides, the interface's own dipole and the other properties are unchecked.", "properties": {"barrier for holes": {"bar": "missed, with an error in a change of 0.63 eV, where 0.5 was allowed and predicting no change gives 1.03", "least_change_taken_as_resolved": "0.65 eV"}}, "failed": {"barrier for electrons": "an error in a change of 1.63 eV, against a bar of 0.50 and 1.60 for predicting no change"}}, "known_limit": "Against 12 measured cases on GaN and SiC, ten of this method's conduction edges were within about 0.8 eV, as often high as low. MgO's was about 3 eV too low, and that of an oxide of Al and Ti 1.5 eV too high. So a change in the barrier for electrons between insulators was no better than predicting none.", "caveats": ["By our own rule, a cell is partly crystallised if its cations' strongest Bragg peak is over half a perfect crystal's. Glassy ones have 0.15 to 0.4 of it, and some lie between.", "The hybrid's gaps of these glasses can miss those of real films by about 2 eV either way. Silica's is 9.9 eV against a measured 8.9 (Afanas'ev and Stesmans, 2000), and MgO's barriers on GaN are 2.3 eV for holes and 0.1 for electrons, against a measured 1.2 and 2.8 (Supardan and colleagues, 2019)."], "against_photoemission": "This very pair wasn't compared. In the check's SiO₂ on GaN, the barrier for holes is within 0.1 eV of the median of 2 series of measurements (whose values span 1.2 eV). Nitrogen moves the valence edge, and this design may miss by another amount.", "quench_ps": 13.8, "partly_crystallised": false, "strongest_bragg_peak_of_the_cations": 0.158, "barriers_ev": {"electrons": 2.068, "holes": 2.276}, "r2scan_gap_at_one_k_point_ev": 0.059, "largest_force_left_ev_angstrom": 0.355, "structure_from_learned_potential": {"lattice_angstrom": [[9.567, 5.524, 0.0], [-9.567, 5.524, 0.0], [0.0, 0.0, 46.906]], "sites_fractional": [["Ga", 0.0065, 0.4966, 0.5972], ["Ga", 0.1612, 0.8306, 0.5982], ["Ga", 0.9968, 0.0009, 0.601], ["Ga", 0.1576, 0.3406, 0.5958], ["Ga", 0.3363, 0.6709, 0.5925], ["Ga", 0.3285, 0.165, 0.6011], ["Ga", 0.4914, 0.4931, 0.594], ["Ga", 0.667, 0.8328, 0.5984], ["Ga", 0.5008, 0.9996, 0.5952], ["Ga", 0.6692, 0.3314, 0.5985], ["Ga", 0.833, 0.669, 0.599], ["Ga", 0.8354, 0.1652, 0.5978], ["N", 0.1658, 0.6675, 0.5843], ["N", 0.3294, 0.9986, 0.5857], ["N", 0.1626, 0.1711, 0.5865], ["N", 0.3316, 0.4999, 0.5823], ["N", 0.5044, 0.8346, 0.5824], ["N", 0.4995, 0.3302, 0.5856], ["N", 0.6624, 0.662, 0.5863], ["N", 0.8311, 0.996, 0.5848], ["N", 0.6684, 0.1659, 0.5844], ["N", 0.8378, 0.5028, 0.5864], ["N", 0.9981, 0.8365, 0.5854], ["N", 0.9916, 0.3314, 0.5816], ["Ga", 0.1653, 0.6668, 0.5419], ["Ga", 0.3323, 0.0, 0.5431], ["Ga", 0.1657, 0.1664, 0.5437], ["Ga", 0.3327, 0.4992, 0.5408], ["Ga", 0.5019, 0.8344, 0.5413], ["Ga", 0.4997, 0.3314, 0.5428], ["Ga", 0.6671, 0.6671, 0.5427], ["Ga", 0.8338, 0.9998, 0.543], ["Ga", 0.668, 0.1669, 0.5425], ["Ga", 0.834, 0.5004, 0.5433], ["Ga", 0.9999, 0.8347, 0.5432], ["Ga", 0.9986, 0.3329, 0.541], ["N", 0.0, 0.5, 0.5292], ["N", 0.1667, 0.8333, 0.5292], ["N", 0.0, 0.0, 0.5292], ["N", 0.1667, 0.3333, 0.5292], ["N", 0.3333, 0.6667, 0.5292], ["N", 0.3333, 0.1667, 0.5292], ["N", 0.5, 0.5, 0.5292], ["N", 0.6667, 0.8333, 0.5292], ["N", 0.5, 0.0, 0.5292], ["N", 0.6667, 0.3333, 0.5292], ["N", 0.8333, 0.6667, 0.5292], ["N", 0.8333, 0.1667, 0.5292], ["Ga", 0.0, 0.5, 0.4874], ["Ga", 0.1667, 0.8333, 0.4874], ["Ga", 0.0, 0.0, 0.4874], ["Ga", 0.1667, 0.3333, 0.4874], ["Ga", 0.3333, 0.6667, 0.4874], ["Ga", 0.3333, 0.1667, 0.4874], ["Ga", 0.5, 0.5, 0.4874], ["Ga", 0.6667, 0.8333, 0.4874], ["Ga", 0.5, 0.0, 0.4874], ["Ga", 0.6667, 0.3333, 0.4874], ["Ga", 0.8333, 0.6667, 0.4874], ["Ga", 0.8333, 0.1667, 0.4874], ["N", 0.1667, 0.6667, 0.4738], ["N", 0.3333, 1.0, 0.4738], ["N", 0.1667, 0.1667, 0.4738], ["N", 0.3333, 0.5, 0.4738], ["N", 0.5, 0.8333, 0.4738], ["N", 0.5, 0.3333, 0.4738], ["N", 0.6667, 0.6667, 0.4738], ["N", 0.8333, 1.0, 0.4738], ["N", 0.6667, 0.1667, 0.4738], ["N", 0.8333, 0.5, 0.4738], ["N", 0.0, 0.8333, 0.4738], ["N", 1.0, 0.3333, 0.4738], ["Ga", 0.1667, 0.6667, 0.4321], ["Ga", 0.3333, 1.0, 0.4321], ["Ga", 0.1667, 0.1667, 0.4321], ["Ga", 0.3333, 0.5, 0.4321], ["Ga", 0.5, 0.8333, 0.4321], ["Ga", 0.5, 0.3333, 0.4321], ["Ga", 0.6667, 0.6667, 0.4321], ["Ga", 0.8333, 1.0, 0.4321], ["Ga", 0.6667, 0.1667, 0.4321], ["Ga", 0.8333, 0.5, 0.4321], ["Ga", 0.0, 0.8333, 0.4321], ["Ga", 1.0, 0.3333, 0.4321], ["N", 0.0, 0.5, 0.4184], ["N", 0.1667, 0.8333, 0.4184], ["N", 0.0, 0.0, 0.4184], ["N", 0.1667, 0.3333, 0.4184], ["N", 0.3333, 0.6667, 0.4184], ["N", 0.3333, 0.1667, 0.4184], ["N", 0.5, 0.5, 0.4184], ["N", 0.6667, 0.8333, 0.4184], ["N", 0.5, 0.0, 0.4184], ["N", 0.6667, 0.3333, 0.4184], ["N", 0.8333, 0.6667, 0.4184], ["N", 0.8333, 0.1667, 0.4184], ["Ga", 0.0, 0.5, 0.3767], ["Ga", 0.1667, 0.8333, 0.3767], ["Ga", 0.0, 0.0, 0.3767], ["Ga", 0.1667, 0.3333, 0.3767], ["Ga", 0.3333, 0.6667, 0.3767], ["Ga", 0.3333, 0.1667, 0.3767], ["Ga", 0.5, 0.5, 0.3767], ["Ga", 0.6667, 0.8333, 0.3767], ["Ga", 0.5, 0.0, 0.3767], ["Ga", 0.6667, 0.3333, 0.3767], ["Ga", 0.8333, 0.6667, 0.3767], ["Ga", 0.8333, 0.1667, 0.3767], ["N", 0.1667, 0.6667, 0.363], ["N", 0.3333, 1.0, 0.363], ["N", 0.1667, 0.1667, 0.363], ["N", 0.3333, 0.5, 0.363], ["N", 0.5, 0.8333, 0.363], ["N", 0.5, 0.3333, 0.363], ["N", 0.6667, 0.6667, 0.363], ["N", 0.8333, 1.0, 0.363], ["N", 0.6667, 0.1667, 0.363], ["N", 0.8333, 0.5, 0.363], ["N", 0.0, 0.8333, 0.363], ["N", 1.0, 0.3333, 0.363], ["H", 0.3333, 1.0, 0.3413], ["H", 0.1667, 0.1667, 0.3413], ["H", 0.3333, 0.5, 0.3413], ["H", 0.5, 0.8333, 0.3413], ["H", 0.6667, 0.6667, 0.3413], ["H", 0.6667, 0.1667, 0.3413], ["H", 0.8333, 0.5, 0.3413], ["H", 0.0, 0.8333, 0.3413], ["H", 1.0, 0.3333, 0.3413], ["Ga", 0.0221, 0.5042, 0.0008], ["Ga", 0.1726, 0.8333, 0.999], ["Ga", 0.0015, 0.9996, 0.0025], ["Ga", 0.1727, 0.3293, 0.0014], ["Ga", 0.3259, 0.6575, 0.0006], ["Ga", 0.339, 0.1635, 1.0], ["Ga", 0.5073, 0.4972, 0.0007], ["Ga", 0.6584, 0.8289, 0.9998], ["Ga", 0.5106, 0.0049, 0.9982], ["Ga", 0.6756, 0.3316, 0.9991], ["Ga", 0.8371, 0.6668, 0.0045], ["Ga", 0.8376, 0.1656, 0.0012], ["N", 0.1711, 0.6728, 0.0158], ["N", 0.3392, 0.9969, 0.013], ["N", 0.1708, 0.1623, 0.0143], ["N", 0.3411, 0.4988, 0.0138], ["N", 0.493, 0.8295, 0.0134], ["N", 0.5073, 0.3307, 0.0133], ["N", 0.6721, 0.6685, 0.0145], ["N", 0.83, 0.9934, 0.0137], ["N", 0.6734, 0.1668, 0.0148], ["N", 0.8456, 0.5025, 0.0114], ["N", 0.0049, 0.8337, 0.0131], ["N", 0.0055, 0.3327, 0.0143], ["Ga", 0.1676, 0.668, 0.0563], ["Ga", 0.3347, 0.9992, 0.0547], ["Ga", 0.1681, 0.1666, 0.0558], ["Ga", 0.3347, 0.5005, 0.0555], ["Ga", 0.4984, 0.8334, 0.055], ["Ga", 0.5009, 0.3326, 0.0551], ["Ga", 0.6665, 0.6674, 0.056], ["Ga", 0.832, 0.9988, 0.0555], ["Ga", 0.6667, 0.1659, 0.0556], ["Ga", 0.8346, 0.4988, 0.0552], ["Ga", 0.002, 0.834, 0.0558], ["Ga", 0.0004, 0.3332, 0.0557], ["N", 0.0, 0.5, 0.069], ["N", 0.1667, 0.8333, 0.069], ["N", 0.0, 0.0, 0.069], ["N", 0.1667, 0.3333, 0.069], ["N", 0.3333, 0.6667, 0.069], ["N", 0.3333, 0.1667, 0.069], ["N", 0.5, 0.5, 0.069], ["N", 0.6667, 0.8333, 0.069], ["N", 0.5, 0.0, 0.069], ["N", 0.6667, 0.3333, 0.069], ["N", 0.8333, 0.6667, 0.069], ["N", 0.8333, 0.1667, 0.069], ["Ga", 0.0, 0.5, 0.1107], ["Ga", 0.1667, 0.8333, 0.1107], ["Ga", 0.0, 0.0, 0.1107], ["Ga", 0.1667, 0.3333, 0.1107], ["Ga", 0.3333, 0.6667, 0.1107], ["Ga", 0.3333, 0.1667, 0.1107], ["Ga", 0.5, 0.5, 0.1107], ["Ga", 0.6667, 0.8333, 0.1107], ["Ga", 0.5, 0.0, 0.1107], ["Ga", 0.6667, 0.3333, 0.1107], ["Ga", 0.8333, 0.6667, 0.1107], ["Ga", 0.8333, 0.1667, 0.1107], ["N", 0.1667, 0.6667, 0.1244], ["N", 0.3333, 1.0, 0.1244], ["N", 0.1667, 0.1667, 0.1244], ["N", 0.3333, 0.5, 0.1244], ["N", 0.5, 0.8333, 0.1244], ["N", 0.5, 0.3333, 0.1244], ["N", 0.6667, 0.6667, 0.1244], ["N", 0.8333, 1.0, 0.1244], ["N", 0.6667, 0.1667, 0.1244], ["N", 0.8333, 0.5, 0.1244], ["N", 0.0, 0.8333, 0.1244], ["N", 1.0, 0.3333, 0.1244], ["Ga", 0.1667, 0.6667, 0.1661], ["Ga", 0.3333, 1.0, 0.1661], ["Ga", 0.1667, 0.1667, 0.1661], ["Ga", 0.3333, 0.5, 0.1661], ["Ga", 0.5, 0.8333, 0.1661], ["Ga", 0.5, 0.3333, 0.1661], ["Ga", 0.6667, 0.6667, 0.1661], ["Ga", 0.8333, 1.0, 0.1661], ["Ga", 0.6667, 0.1667, 0.1661], ["Ga", 0.8333, 0.5, 0.1661], ["Ga", 0.0, 0.8333, 0.1661], ["Ga", 1.0, 0.3333, 0.1661], ["N", 0.0, 0.5, 0.1798], ["N", 0.1667, 0.8333, 0.1798], ["N", 0.0, 0.0, 0.1798], ["N", 0.1667, 0.3333, 0.1798], ["N", 0.3333, 0.6667, 0.1798], ["N", 0.3333, 0.1667, 0.1798], ["N", 0.5, 0.5, 0.1798], ["N", 0.6667, 0.8333, 0.1798], ["N", 0.5, 0.0, 0.1798], ["N", 0.6667, 0.3333, 0.1798], ["N", 0.8333, 0.6667, 0.1798], ["N", 0.8333, 0.1667, 0.1798], ["Ga", 0.0, 0.5, 0.2215], ["Ga", 0.1667, 0.8333, 0.2215], ["Ga", 0.0, 0.0, 0.2215], ["Ga", 0.1667, 0.3333, 0.2215], ["Ga", 0.3333, 0.6667, 0.2215], ["Ga", 0.3333, 0.1667, 0.2215], ["Ga", 0.5, 0.5, 0.2215], ["Ga", 0.6667, 0.8333, 0.2215], ["Ga", 0.5, 0.0, 0.2215], ["Ga", 0.6667, 0.3333, 0.2215], ["Ga", 0.8333, 0.6667, 0.2215], ["Ga", 0.8333, 0.1667, 0.2215], ["N", 0.1667, 0.6667, 0.2351], ["N", 0.3333, 1.0, 0.2351], ["N", 0.1667, 0.1667, 0.2351], ["N", 0.3333, 0.5, 0.2351], ["N", 0.5, 0.8333, 0.2351], ["N", 0.5, 0.3333, 0.2351], ["N", 0.6667, 0.6667, 0.2351], ["N", 0.8333, 1.0, 0.2351], ["N", 0.6667, 0.1667, 0.2351], ["N", 0.8333, 0.5, 0.2351], ["N", 0.0, 0.8333, 0.2351], ["N", 1.0, 0.3333, 0.2351], ["H", 0.3333, 1.0, 0.2569], ["H", 0.1667, 0.1667, 0.2569], ["H", 0.3333, 0.5, 0.2569], ["H", 0.5, 0.8333, 0.2569], ["H", 0.6667, 0.6667, 0.2569], ["H", 0.6667, 0.1667, 0.2569], ["H", 0.8333, 0.5, 0.2569], ["H", 0.0, 0.8333, 0.2569], ["H", 1.0, 0.3333, 0.2569], ["Si", 0.3716, 0.1174, 0.9299], ["Si", 0.2215, 0.0477, 0.8458], ["N", 0.3016, 0.8384, 0.7682], ["O", 0.9298, 0.5212, 0.6513], ["O", 0.9354, 0.6649, 0.8657], ["O", 0.4297, 0.2905, 0.7802], ["O", 0.459, 0.7882, 0.8072], ["O", 0.6581, 0.2593, 0.7692], ["O", 0.3586, 0.7747, 0.9419], ["O", 0.4158, 0.6912, 0.8812], ["Si", 0.6325, 0.6611, 0.9471], ["Si", 0.5321, 0.8735, 0.9427], ["O", 0.5872, 0.6411, 0.9138], ["Si", 0.181, 0.4406, 0.9457], ["O", 0.9948, 0.3097, 0.8222], ["O", 0.282, 0.6607, 0.726], ["Si", 0.4328, 0.5753, 0.9002], ["O", 0.1813, 0.5467, 0.9708], ["O", 0.6447, 0.8232, 0.6391], ["O", 0.7721, 0.2011, 0.9174], ["O", 0.5505, 0.3659, 0.7309], ["La", 0.2199, 0.4172, 0.7343], ["O", 0.9997, 0.9961, 0.9614], ["O", 0.1287, 0.6947, 0.9074], ["O", 0.1635, 0.5301, 0.7688], ["O", 0.9726, 0.997, 0.6407], ["O", 0.9051, 0.8293, 0.8332], ["Si", 0.9916, 0.2107, 0.7969], ["O", 0.5612, 0.5145, 0.9634], ["O", 0.8262, 0.9458, 0.9267], ["O", 0.1359, 0.7905, 0.9606], ["Si", 0.7769, 0.3919, 0.6629], ["O", 0.142, 0.4544, 0.6272], ["O", 0.6009, 0.9997, 0.7731], ["O", 0.9411, 0.051, 0.8048], ["O", 0.8793, 0.0944, 0.685], ["O", 0.4407, 0.0149, 0.8121], ["Si", 0.5339, 0.8582, 0.8776], ["O", 0.2737, 0.5453, 0.6808], ["N", 0.5962, 0.7812, 0.9613], ["O", 0.4302, 0.4623, 0.8772], ["O", 0.6389, 0.2336, 0.8384], ["Si", 0.1262, 0.0868, 0.901], ["O", 0.9073, 0.1953, 0.6341], ["O", 0.4925, 0.9677, 0.8645], ["O", 0.1306, 0.7877, 0.638], ["O", 0.6798, 0.3098, 0.6367], ["Si", 0.8739, 0.8834, 0.8033], ["O", 0.2115, 0.0887, 0.8124], ["O", 0.9365, 0.8277, 0.7789], ["Si", 0.0101, 0.7771, 0.7212], ["O", 0.0386, 0.3976, 0.9287], ["O", 0.8544, 0.7612, 0.7244], ["O", 0.4995, 0.9624, 0.6339], ["Si", 0.2287, 0.8009, 0.933], ["O", 0.1841, 0.3161, 0.9627], ["O", 0.4147, 0.0962, 0.7477], ["O", 0.1392, 0.2429, 0.665], ["N", 0.1449, 0.9455, 0.727], ["Si", 0.9171, 0.872, 0.9357], ["Si", 0.6521, 0.185, 0.9409], ["La", 0.3486, 0.9911, 0.6686], ["O", 0.7751, 0.5477, 0.7841], ["O", 0.5173, 0.1806, 0.6913], ["La", 0.6543, 0.4244, 0.8204], ["O", 0.375, 0.343, 0.8267], ["O", 0.3465, 0.1358, 0.9625], ["O", 0.286, 0.1721, 0.9108], ["Si", 0.5783, 0.7677, 0.8226], ["O", 0.0499, 0.1646, 0.916], ["O", 0.3107, 0.5082, 0.9234], ["Si", 0.9812, 0.6891, 0.6534], ["Si", 0.0644, 0.3971, 0.8512], ["O", 0.0079, 0.6783, 0.8097], ["O", 0.0374, 0.9187, 0.9115], ["O", 0.706, 0.811, 0.8009], ["O", 0.8854, 0.4599, 0.8982], ["O", 0.1613, 0.8816, 0.8463], ["N", 0.467, 0.8353, 0.6824], ["Si", 0.2848, 0.9431, 0.743], ["Si", 0.518, 0.2544, 0.7558], ["O", 0.8096, 0.7183, 0.9481], ["O", 0.8763, 0.2072, 0.7751], ["Si", 0.1875, 0.671, 0.7538], ["Si", 0.4983, 0.0856, 0.8434], ["Si", 0.2785, 0.5231, 0.647], ["O", 0.5022, 0.6362, 0.7105], ["N", 0.3206, 0.1622, 0.6405], ["Si", 0.5348, 0.3286, 0.6965], ["O", 0.5355, 0.1973, 0.9214], ["N", 0.5739, 0.0267, 0.9591], ["Si", 0.9392, 0.0937, 0.9422], ["O", 0.0116, 0.3114, 0.7188], ["O", 0.722, 0.3157, 0.9626], ["Si", 0.3948, 0.6866, 0.7001], ["O", 0.7409, 0.1397, 0.7278], ["O", 0.5073, 0.5995, 0.8286], ["N", 0.0273, 0.6727, 0.7488], ["O", 0.3062, 0.9558, 0.9197], ["Si", 0.2876, 0.2443, 0.7997], ["O", 0.9823, 0.7256, 0.6868], ["O", 0.8898, 0.1672, 0.9638], ["O", 0.1299, 0.0903, 0.8662], ["Si", 0.7205, 0.151, 0.7614], ["Si", 0.0055, 0.7625, 0.8379], ["Si", 0.8635, 0.2132, 0.7036], ["Si", 0.9735, 0.1298, 0.6554], ["Si", 0.933, 0.6751, 0.7784], ["O", 0.3638, 0.4373, 0.64], ["Si", 0.301, 0.2805, 0.6576], ["O", 0.3824, 0.1237, 0.8554], ["O", 0.226, 0.4422, 0.8468], ["O", 0.0775, 0.5466, 0.8582], ["Si", 0.9134, 0.3322, 0.9058], ["Si", 0.0135, 0.598, 0.884], ["O", 0.9727, 0.2951, 0.8769], ["La", 0.7245, 0.717, 0.687], ["O", 0.586, 0.9067, 0.9095], ["O", 0.3935, 0.3357, 0.6877], ["N", 0.2325, 0.865, 0.7114], ["O", 0.3744, 0.6829, 0.6334], ["Si", 0.4493, 0.9092, 0.7894], ["O", 0.6351, 0.8516, 0.8525], ["O", 0.6842, 0.4534, 0.6816], ["O", 0.8174, 0.3037, 0.684], ["Si", 0.3797, 0.469, 0.8456], ["O", 0.1633, 0.2695, 0.7854], ["O", 0.848, 0.6942, 0.6392], ["Si", 0.5093, 0.8346, 0.6486]]}, "structure_after_r2scan": {"lattice_angstrom": [[9.567, 5.524, 0.0], [-9.567, 5.524, 0.0], [0.0, 0.0, 46.906]], "sites_fractional": [["Ga", 0.0092, 0.5001, 0.5973], ["Ga", 0.1588, 0.8288, 0.5984], ["Ga", 0.9936, 0.9991, 0.6009], ["Ga", 0.1703, 0.3376, 0.5949], ["Ga", 0.3364, 0.6687, 0.5923], ["Ga", 0.3304, 0.1695, 0.6007], ["Ga", 0.5069, 0.5019, 0.6039], ["Ga", 0.665, 0.8315, 0.5992], ["Ga", 0.4998, 0.0007, 0.5955], ["Ga", 0.6693, 0.3356, 0.5987], ["Ga", 0.8299, 0.6685, 0.5981], ["Ga", 0.8399, 0.1694, 0.5987], ["N", 0.1684, 0.671, 0.5833], ["N", 0.3282, 0.999, 0.586], ["N", 0.1608, 0.1653, 0.5853], ["N", 0.3367, 0.5013, 0.5833], ["N", 0.5036, 0.8354, 0.5827], ["N", 0.5008, 0.3301, 0.5853], ["N", 0.6677, 0.6697, 0.5845], ["N", 0.8296, 0.9983, 0.5851], ["N", 0.671, 0.168, 0.5853], ["N", 0.8405, 0.5038, 0.5859], ["N", 0.9982, 0.8369, 0.5853], ["N", 0.0021, 0.3338, 0.5829], ["Ga", 0.1661, 0.6676, 0.5419], ["Ga", 0.3318, 0.0005, 0.5436], ["Ga", 0.1655, 0.1653, 0.5433], ["Ga", 0.3352, 0.4995, 0.5422], ["Ga", 0.5021, 0.8343, 0.5417], ["Ga", 0.4998, 0.3333, 0.5439], ["Ga", 0.6657, 0.6665, 0.5433], ["Ga", 0.8328, 0.9992, 0.5435], ["Ga", 0.6681, 0.1677, 0.5432], ["Ga", 0.8342, 0.5007, 0.5434], ["Ga", 0.9993, 0.8343, 0.5434], ["Ga", 0.0, 0.3331, 0.542], ["N", 0.0, 0.5, 0.5292], ["N", 0.1667, 0.8333, 0.5292], ["N", 0.0, 0.0, 0.5292], ["N", 0.1667, 0.3333, 0.5292], ["N", 0.3333, 0.6667, 0.5292], ["N", 0.3333, 0.1667, 0.5292], ["N", 0.5, 0.5, 0.5292], ["N", 0.6667, 0.8333, 0.5292], ["N", 0.5, 0.0, 0.5292], ["N", 0.6667, 0.3333, 0.5292], ["N", 0.8333, 0.6667, 0.5292], ["N", 0.8333, 0.1667, 0.5292], ["Ga", 0.0, 0.5, 0.4874], ["Ga", 0.1667, 0.8333, 0.4874], ["Ga", 0.0, 0.0, 0.4874], ["Ga", 0.1667, 0.3333, 0.4874], ["Ga", 0.3333, 0.6667, 0.4874], ["Ga", 0.3333, 0.1667, 0.4874], ["Ga", 0.5, 0.5, 0.4874], ["Ga", 0.6667, 0.8333, 0.4874], ["Ga", 0.5, 0.0, 0.4874], ["Ga", 0.6667, 0.3333, 0.4874], ["Ga", 0.8333, 0.6667, 0.4874], ["Ga", 0.8333, 0.1667, 0.4874], ["N", 0.1667, 0.6667, 0.4738], ["N", 0.3333, 1.0, 0.4738], ["N", 0.1667, 0.1667, 0.4738], ["N", 0.3333, 0.5, 0.4738], ["N", 0.5, 0.8333, 0.4738], ["N", 0.5, 0.3333, 0.4738], ["N", 0.6667, 0.6667, 0.4738], ["N", 0.8333, 1.0, 0.4738], ["N", 0.6667, 0.1667, 0.4738], ["N", 0.8333, 0.5, 0.4738], ["N", 0.0, 0.8333, 0.4738], ["N", 1.0, 0.3333, 0.4738], ["Ga", 0.1667, 0.6667, 0.4321], ["Ga", 0.3333, 1.0, 0.4321], ["Ga", 0.1667, 0.1667, 0.4321], ["Ga", 0.3333, 0.5, 0.4321], ["Ga", 0.5, 0.8333, 0.4321], ["Ga", 0.5, 0.3333, 0.4321], ["Ga", 0.6667, 0.6667, 0.4321], ["Ga", 0.8333, 1.0, 0.4321], ["Ga", 0.6667, 0.1667, 0.4321], ["Ga", 0.8333, 0.5, 0.4321], ["Ga", 0.0, 0.8333, 0.4321], ["Ga", 1.0, 0.3333, 0.4321], ["N", 0.0, 0.5, 0.4184], ["N", 0.1667, 0.8333, 0.4184], ["N", 0.0, 0.0, 0.4184], ["N", 0.1667, 0.3333, 0.4184], ["N", 0.3333, 0.6667, 0.4184], ["N", 0.3333, 0.1667, 0.4184], ["N", 0.5, 0.5, 0.4184], ["N", 0.6667, 0.8333, 0.4184], ["N", 0.5, 0.0, 0.4184], ["N", 0.6667, 0.3333, 0.4184], ["N", 0.8333, 0.6667, 0.4184], ["N", 0.8333, 0.1667, 0.4184], ["Ga", 0.0, 0.5, 0.3767], ["Ga", 0.1667, 0.8333, 0.3767], ["Ga", 0.0, 0.0, 0.3767], ["Ga", 0.1667, 0.3333, 0.3767], ["Ga", 0.3333, 0.6667, 0.3767], ["Ga", 0.3333, 0.1667, 0.3767], ["Ga", 0.5, 0.5, 0.3767], ["Ga", 0.6667, 0.8333, 0.3767], ["Ga", 0.5, 0.0, 0.3767], ["Ga", 0.6667, 0.3333, 0.3767], ["Ga", 0.8333, 0.6667, 0.3767], ["Ga", 0.8333, 0.1667, 0.3767], ["N", 0.1667, 0.6667, 0.363], ["N", 0.3333, 1.0, 0.363], ["N", 0.1667, 0.1667, 0.363], ["N", 0.3333, 0.5, 0.363], ["N", 0.5, 0.8333, 0.363], ["N", 0.5, 0.3333, 0.363], ["N", 0.6667, 0.6667, 0.363], ["N", 0.8333, 1.0, 0.363], ["N", 0.6667, 0.1667, 0.363], ["N", 0.8333, 0.5, 0.363], ["N", 0.0, 0.8333, 0.363], ["N", 1.0, 0.3333, 0.363], ["H", 0.3333, 1.0, 0.3413], ["H", 0.1667, 0.1667, 0.3413], ["H", 0.3333, 0.5, 0.3413], ["H", 0.5, 0.8333, 0.3413], ["H", 0.6667, 0.6667, 0.3413], ["H", 0.6667, 0.1667, 0.3413], ["H", 0.8333, 0.5, 0.3413], ["H", 0.0, 0.8333, 0.3413], ["H", 1.0, 0.3333, 0.3413], ["Ga", 0.019, 0.5045, 0.0007], ["Ga", 0.1691, 0.8328, 0.999], ["Ga", 0.9985, 0.9992, 0.0018], ["Ga", 0.169, 0.329, 0.001], ["Ga", 0.3231, 0.6578, 0.0003], ["Ga", 0.3355, 0.1637, 0.9996], ["Ga", 0.5045, 0.4976, 0.0], ["Ga", 0.6547, 0.8289, 0.9989], ["Ga", 0.5079, 0.0055, 0.9981], ["Ga", 0.6727, 0.3315, 0.9993], ["Ga", 0.8351, 0.6666, 0.0044], ["Ga", 0.8355, 0.1661, 0.0013], ["N", 0.1689, 0.673, 0.0159], ["N", 0.3365, 0.9977, 0.0127], ["N", 0.1678, 0.1623, 0.0139], ["N", 0.3378, 0.4983, 0.0134], ["N", 0.4909, 0.8303, 0.0132], ["N", 0.5043, 0.3312, 0.013], ["N", 0.6693, 0.6687, 0.0139], ["N", 0.8278, 0.9933, 0.0134], ["N", 0.6711, 0.1668, 0.0147], ["N", 0.843, 0.5018, 0.0117], ["N", 0.0025, 0.8342, 0.0131], ["N", 0.0034, 0.333, 0.0144], ["Ga", 0.1674, 0.6681, 0.0564], ["Ga", 0.3344, 0.9993, 0.0546], ["Ga", 0.1676, 0.1666, 0.0556], ["Ga", 0.3342, 0.5003, 0.0553], ["Ga", 0.4982, 0.8335, 0.0549], ["Ga", 0.5004, 0.3327, 0.0549], ["Ga", 0.666, 0.6675, 0.0558], ["Ga", 0.8316, 0.9986, 0.0553], ["Ga", 0.6666, 0.1659, 0.0556], ["Ga", 0.8345, 0.4988, 0.0553], ["Ga", 0.0017, 0.8343, 0.0558], ["Ga", 0.0002, 0.3331, 0.0558], ["N", 0.0, 0.5, 0.069], ["N", 0.1667, 0.8333, 0.069], ["N", 0.0, 0.0, 0.069], ["N", 0.1667, 0.3333, 0.069], ["N", 0.3333, 0.6667, 0.069], ["N", 0.3333, 0.1667, 0.069], ["N", 0.5, 0.5, 0.069], ["N", 0.6667, 0.8333, 0.069], ["N", 0.5, 0.0, 0.069], ["N", 0.6667, 0.3333, 0.069], ["N", 0.8333, 0.6667, 0.069], ["N", 0.8333, 0.1667, 0.069], ["Ga", 0.0, 0.5, 0.1107], ["Ga", 0.1667, 0.8333, 0.1107], ["Ga", 0.0, 0.0, 0.1107], ["Ga", 0.1667, 0.3333, 0.1107], ["Ga", 0.3333, 0.6667, 0.1107], ["Ga", 0.3333, 0.1667, 0.1107], ["Ga", 0.5, 0.5, 0.1107], ["Ga", 0.6667, 0.8333, 0.1107], ["Ga", 0.5, 0.0, 0.1107], ["Ga", 0.6667, 0.3333, 0.1107], ["Ga", 0.8333, 0.6667, 0.1107], ["Ga", 0.8333, 0.1667, 0.1107], ["N", 0.1667, 0.6667, 0.1244], ["N", 0.3333, 1.0, 0.1244], ["N", 0.1667, 0.1667, 0.1244], ["N", 0.3333, 0.5, 0.1244], ["N", 0.5, 0.8333, 0.1244], ["N", 0.5, 0.3333, 0.1244], ["N", 0.6667, 0.6667, 0.1244], ["N", 0.8333, 1.0, 0.1244], ["N", 0.6667, 0.1667, 0.1244], ["N", 0.8333, 0.5, 0.1244], ["N", 0.0, 0.8333, 0.1244], ["N", 1.0, 0.3333, 0.1244], ["Ga", 0.1667, 0.6667, 0.1661], ["Ga", 0.3333, 1.0, 0.1661], ["Ga", 0.1667, 0.1667, 0.1661], ["Ga", 0.3333, 0.5, 0.1661], ["Ga", 0.5, 0.8333, 0.1661], ["Ga", 0.5, 0.3333, 0.1661], ["Ga", 0.6667, 0.6667, 0.1661], ["Ga", 0.8333, 1.0, 0.1661], ["Ga", 0.6667, 0.1667, 0.1661], ["Ga", 0.8333, 0.5, 0.1661], ["Ga", 0.0, 0.8333, 0.1661], ["Ga", 1.0, 0.3333, 0.1661], ["N", 0.0, 0.5, 0.1798], ["N", 0.1667, 0.8333, 0.1798], ["N", 0.0, 0.0, 0.1798], ["N", 0.1667, 0.3333, 0.1798], ["N", 0.3333, 0.6667, 0.1798], ["N", 0.3333, 0.1667, 0.1798], ["N", 0.5, 0.5, 0.1798], ["N", 0.6667, 0.8333, 0.1798], ["N", 0.5, 0.0, 0.1798], ["N", 0.6667, 0.3333, 0.1798], ["N", 0.8333, 0.6667, 0.1798], ["N", 0.8333, 0.1667, 0.1798], ["Ga", 0.0, 0.5, 0.2215], ["Ga", 0.1667, 0.8333, 0.2215], ["Ga", 0.0, 0.0, 0.2215], ["Ga", 0.1667, 0.3333, 0.2215], ["Ga", 0.3333, 0.6667, 0.2215], ["Ga", 0.3333, 0.1667, 0.2215], ["Ga", 0.5, 0.5, 0.2215], ["Ga", 0.6667, 0.8333, 0.2215], ["Ga", 0.5, 0.0, 0.2215], ["Ga", 0.6667, 0.3333, 0.2215], ["Ga", 0.8333, 0.6667, 0.2215], ["Ga", 0.8333, 0.1667, 0.2215], ["N", 0.1667, 0.6667, 0.2351], ["N", 0.3333, 1.0, 0.2351], ["N", 0.1667, 0.1667, 0.2351], ["N", 0.3333, 0.5, 0.2351], ["N", 0.5, 0.8333, 0.2351], ["N", 0.5, 0.3333, 0.2351], ["N", 0.6667, 0.6667, 0.2351], ["N", 0.8333, 1.0, 0.2351], ["N", 0.6667, 0.1667, 0.2351], ["N", 0.8333, 0.5, 0.2351], ["N", 0.0, 0.8333, 0.2351], ["N", 1.0, 0.3333, 0.2351], ["H", 0.3333, 1.0, 0.2569], ["H", 0.1667, 0.1667, 0.2569], ["H", 0.3333, 0.5, 0.2569], ["H", 0.5, 0.8333, 0.2569], ["H", 0.6667, 0.6667, 0.2569], ["H", 0.6667, 0.1667, 0.2569], ["H", 0.8333, 0.5, 0.2569], ["H", 0.0, 0.8333, 0.2569], ["H", 1.0, 0.3333, 0.2569], ["Si", 0.3574, 0.1197, 0.9293], ["Si", 0.1924, 0.042, 0.8434], ["N", 0.2737, 0.8339, 0.768], ["O", 0.9147, 0.541, 0.665], ["O", 0.915, 0.6766, 0.8681], ["O", 0.3911, 0.2811, 0.778], ["O", 0.4292, 0.7834, 0.8069], ["O", 0.6283, 0.2605, 0.7678], ["O", 0.3489, 0.7764, 0.941], ["O", 0.3935, 0.6946, 0.8813], ["Si", 0.6175, 0.6613, 0.9452], ["Si", 0.5224, 0.877, 0.9419], ["O", 0.5656, 0.6404, 0.9123], ["Si", 0.1649, 0.4392, 0.9455], ["O", 0.9699, 0.3183, 0.8219], ["O", 0.2397, 0.6621, 0.7244], ["Si", 0.4107, 0.5759, 0.8991], ["O", 0.1737, 0.5467, 0.9708], ["O", 0.6258, 0.8245, 0.6396], ["O", 0.7579, 0.2066, 0.9165], ["O", 0.5058, 0.3577, 0.7296], ["La", 0.1906, 0.4127, 0.7322], ["O", 0.987, 0.9957, 0.9606], ["O", 0.118, 0.6997, 0.9069], ["O", 0.1352, 0.5258, 0.7681], ["O", 0.9496, 0.9846, 0.6402], ["O", 0.873, 0.8357, 0.8345], ["Si", 0.9628, 0.2166, 0.7966], ["O", 0.5471, 0.5163, 0.9621], ["O", 0.8168, 0.9571, 0.9259], ["O", 0.1282, 0.7896, 0.9608], ["Si", 0.7624, 0.4001, 0.6664], ["O", 0.0859, 0.4963, 0.6324], ["O", 0.5735, 0.9988, 0.774], ["O", 0.9108, 0.0575, 0.8056], ["O", 0.8374, 0.0739, 0.6848], ["O", 0.41, 0.0103, 0.8117], ["Si", 0.5123, 0.861, 0.877], ["O", 0.2425, 0.5397, 0.6814], ["N", 0.5873, 0.7843, 0.9602], ["O", 0.401, 0.4613, 0.8759], ["O", 0.6113, 0.2315, 0.8369], ["Si", 0.1121, 0.0888, 0.8997], ["O", 0.9074, 0.1975, 0.6354], ["O", 0.4688, 0.9696, 0.8643], ["O", 0.1108, 0.7852, 0.6388], ["O", 0.6914, 0.3318, 0.637], ["Si", 0.8467, 0.8908, 0.8041], ["O", 0.1802, 0.0879, 0.8108], ["O", 0.9127, 0.8355, 0.7804], ["Si", 0.9939, 0.7905, 0.7213], ["O", 0.0214, 0.3989, 0.9294], ["O", 0.8292, 0.7521, 0.727], ["O", 0.4736, 0.9541, 0.6339], ["Si", 0.2186, 0.8028, 0.9327], ["O", 0.1637, 0.3107, 0.962], ["O", 0.3944, 0.088, 0.7471], ["O", 0.1034, 0.2026, 0.6725], ["N", 0.1167, 0.9618, 0.7317], ["Si", 0.901, 0.876, 0.9339], ["Si", 0.6391, 0.1881, 0.9404], ["La", 0.3196, 0.9864, 0.6673], ["O", 0.7311, 0.5507, 0.7771], ["O", 0.4778, 0.1773, 0.6904], ["La", 0.652, 0.4292, 0.8158], ["O", 0.3451, 0.343, 0.8249], ["O", 0.3297, 0.1385, 0.9617], ["O", 0.2725, 0.1713, 0.9091], ["Si", 0.5521, 0.7678, 0.8218], ["O", 0.0411, 0.1708, 0.9151], ["O", 0.2915, 0.5057, 0.9228], ["Si", 0.9608, 0.7, 0.6554], ["Si", 0.0456, 0.4087, 0.8502], ["O", 0.9308, 0.6521, 0.8109], ["O", 0.0229, 0.9213, 0.9102], ["O", 0.6796, 0.8156, 0.7999], ["O", 0.8726, 0.4687, 0.8991], ["O", 0.1277, 0.8747, 0.8413], ["N", 0.4376, 0.8284, 0.6821], ["Si", 0.252, 0.942, 0.7447], ["Si", 0.484, 0.2494, 0.7543], ["O", 0.7935, 0.7199, 0.9445], ["O", 0.8441, 0.2125, 0.7758], ["Si", 0.1555, 0.6666, 0.7541], ["Si", 0.4712, 0.0843, 0.8425], ["Si", 0.2232, 0.5222, 0.6473], ["O", 0.4607, 0.6291, 0.7136], ["N", 0.2945, 0.1599, 0.6398], ["Si", 0.5003, 0.3277, 0.6949], ["O", 0.5215, 0.1998, 0.9212], ["N", 0.563, 0.0296, 0.9585], ["Si", 0.9345, 0.1017, 0.9421], ["O", 0.9783, 0.2914, 0.7188], ["O", 0.7087, 0.3185, 0.9621], ["Si", 0.3604, 0.6828, 0.7007], ["O", 0.7081, 0.1264, 0.7282], ["O", 0.4867, 0.6008, 0.8278], ["N", 0.002, 0.6781, 0.7495], ["O", 0.2938, 0.9577, 0.9197], ["Si", 0.2561, 0.2435, 0.7984], ["O", 0.9589, 0.774, 0.6854], ["O", 0.8755, 0.1682, 0.9633], ["O", 0.1064, 0.087, 0.8651], ["Si", 0.6892, 0.1485, 0.7613], ["Si", 0.9647, 0.7589, 0.838], ["Si", 0.8294, 0.197, 0.7036], ["Si", 0.9467, 0.1107, 0.6572], ["Si", 0.8918, 0.677, 0.7759], ["O", 0.2519, 0.3933, 0.6375], ["Si", 0.2582, 0.2672, 0.6573], ["O", 0.3513, 0.1168, 0.854], ["O", 0.207, 0.4568, 0.8446], ["O", 0.0512, 0.5555, 0.8568], ["Si", 0.8993, 0.3397, 0.9059], ["Si", 0.9963, 0.6074, 0.8843], ["O", 0.9615, 0.3083, 0.8768], ["La", 0.6954, 0.715, 0.6899], ["O", 0.5726, 0.9104, 0.9085], ["O", 0.3717, 0.3504, 0.6836], ["N", 0.1878, 0.8734, 0.7123], ["O", 0.3533, 0.6722, 0.6339], ["Si", 0.4202, 0.9055, 0.7892], ["O", 0.6099, 0.8532, 0.8515], ["O", 0.6558, 0.4492, 0.6832], ["O", 0.7842, 0.2913, 0.6854], ["Si", 0.3562, 0.4704, 0.8439], ["O", 0.1317, 0.2705, 0.7849], ["O", 0.8289, 0.6859, 0.6377], ["Si", 0.4851, 0.8267, 0.6488]]}, "definitions": "The barrier for holes is the channel's valence edge less the insulator's, and that for electrons is the insulator's conduction edge less the channel's. By our own rule, the glass's valence edge passes over one filled level for every 20 anions, which in oxides usually puts it 0.2 to 0.7 eV under the highest, and with nitrogen can put it further. Its conduction edge passes over up to as many empty levels that are spread over fewer than ten atoms.", "run_times": ["r²SCAN and HSE06 on the channel's crystal (4 atoms): 11 s on 16 vCPUs (Intel Xeon).", "melt, quench and vibrations of the glass with PET-MAD, 6 runs (114 atoms): 1,972 to 2,677 s each on 4 vCPUs (AMD EPYC).", "r²SCAN relaxation of the glass in the DFT code, 6 runs (114 atoms): 191 to 504 s each on 16 vCPUs (Intel Xeon).", "levels of the glass in the DFT code, once with HSE06 and twice with dielectric-dependent PBE0, 6 runs (114 atoms): 348 to 663 s each on 16 vCPUs (Intel Xeon).", "melt and quench of the insulator on the channel with PET-MAD, 10 runs (297 atoms): 982 to 4,004 s each on 16 vCPUs (AMD EPYC).", "r²SCAN relaxation of the stack in the DFT code, 10 runs (387 atoms): 355 to 2,331 s each on 16 vCPUs (Intel Xeon)."]}